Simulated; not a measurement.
{"formula": "CeBr4", "space_group": "P2/c", "property": "effective masses", "method": {"name": "r²SCAN+rVV10 without spin–orbit coupling or phonons, as the bare bands' conductivity masses, averaged over each edge's carriers at 300 K", "program": "The DFT code and BoltzTraP2 26.3.1"}, "notes": ["A carrier's mass is the harmonic mean over directions.", "The distance to the next band is the least at one k-point, among the states within 0.1 eV of the edge.", "A density-of-states mass gives the effective density of states at 300 K, and can lie under the conductivity mass where a band isn't parabolic.", "Values are capped at 50 mₑ. A heavier mass is only rough, and the interpolation's noise can make it far too light.", "Coordinates of k are in the reciprocal axes of the conventional cell.", "The remaining notes are on the crystal's structure and ground state.", "r²SCAN leaves the 4f electron of trivalent Ce at the Fermi level, which can make an insulator a metal. A partly filled 4f shell has several states in r²SCAN, and a calculation can end in one that is up to 0.1 eV per atom above the lowest.", "The gap of a halide in r²SCAN+rVV10 is typically 25 to 35% too narrow, by our tests."], "caution": "Some of these results are doubtful; see the notes after them.", "values": {"electron_mass_mₑ": "over 50", "electron_masses_by_direction_mₑ": {"along c": "over 50", "normal to the bc plane": "over 50", "along b": "over 50"}, "electron_density_of_states_mass_mₑ": 43, "effective_density_of_conduction_states_at_300_K_per_cm3": 7.1e+21, "conduction_bottom_at": "zone-boundary point k = (0.5, 0.5, 0)", "distance_to_the_next_conduction_band_eV": 0.0, "hole_mass_mₑ": 2.5, "hole_masses_by_direction_mₑ": {"along b": 1.6, "at 2° from [101]": 1.8, "along [10−1]": 31}, "hole_density_of_states_mass_mₑ": 5.7, "effective_density_of_valence_states_at_300_K_per_cm3": 3.4e+20, "valence_top_at": "near k = (0.28, 0, −0.39)", "distance_to_the_next_valence_band_eV": 0.0}, "structure": {"cell": {"a": 6.864, "b": 7.798, "c": 7.017, "beta": 110.84}, "sites": [["Ce", "2e", 0, 0.1654, 0.25], ["Br", "4g", 0.2423, 0.1144, -0.001], ["Br", "4g", 0.264, 0.384, 0.5011]], "relaxed_in": "r²SCAN+rVV10", "starting_structure": "a calculated one from the Alexandria database"}, "ground_state": {"method": "r²SCAN+rVV10", "program": "dft", "energy_above_hull_meV_per_atom": 52, "magnetic_order": "none"}, "notes_on_the_results": {"notes": ["Electrons, whose edge lies at the zone-boundary point k = (0.5, 0.5, 0): 370 mₑ along c, 740 normal to the bc plane and 780 along b, with a harmonic mean of 560. Their density-of-states mass, with all bands and valleys, is 42.9 mₑ. At the edge's own wavevector, the next band lies 0.02 eV higher. Among the states within 0.1 eV of the edge, that vertical distance falls to zero.", "HSE06 puts the conduction bottom at zone-boundary point k = (0.5, 0, 0), so the electrons' masses may differ from these.", "The gap of these bands, 1.20 eV, is well under HSE06's with spin–orbit coupling, 2.01, so their edges may be other states than the real ones, or have other shapes.", "The conduction band may be cerium's 4f, which r²SCAN misplaces.", "The remaining notes are on the crystal's structure and ground state.", "The crystal lies 52 meV per atom above another structure of this formula, one built by analogy with a form of ThBr₄, in space group I4_1/a.", "Its Ce comes out tetravalent, with no moment, which is doubtful in a compound without N, O, F or Cl: in our tests Ce was trivalent in all 30 such compounds that had a gap and a measured structure, though most of their formulas ask for that. So the real crystal, if it exists, may have moments on Ce, and then a narrower gap or none, whatever the method's usual error."], "on_the_method": {"known_error": "We have no test on bands as narrow as its electrons', whose masses depend strongly on the functional, and whose real carriers often hop as small polarons."}}, "run_times": {"this_property": ["r²SCAN+rVV10 single point with band energies, 6 runs (10 atoms, 36 k-points): from 5 s (bands at 52 k-points) to 24 s (bands at 320 k-points) on 16 vCPUs, summing to 94 s.", "r²SCAN+rVV10 single point with band energies (10 atoms, 36 k-points, bands at 1 k-point): 17 s on 4 vCPUs (Intel Xeon).", "BoltzTraP2, band interpolation and Boltzmann transport (10 atoms, 20 bands, 594 irreducible k-points): 23 s on 4 vCPUs (AMD EPYC).", "Together these used 28 vCPU-minutes."]}}